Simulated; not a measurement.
{"formula": "CsCuMgS2", "space_group": "Cmme", "property": "band gap", "method": {"name": "HSE06, without phonons or spin–orbit coupling, but for the values that name the coupling", "program": "dft", "known_error": "In our tests on 80 compounds of Cu or Ag, HSE06 missed the measured gap by 0.35 eV on average, and was usually too narrow."}, "notes": ["Coordinates of k are in the reciprocal axes of the conventional cell."], "structure": {"cell": {"a": 6.215, "b": 14.093, "c": 5.776}, "sites": [["Cs", "4g", 0, 0.25, 0.2309], ["Cu", "4c", 0, 0, 0], ["Mg", "4b", 0.25, 0, 0.5], ["S", "8m", 0, 0.1008, 0.7215]], "relaxed_in": "r²SCAN+rVV10", "starting_structure": "a calculated one, made by putting other elements into a structure from the Materials Project or the Crystallography Open Database and relaxing it with the learned potential PET-OMat"}, "values": {"band_gap_eV": 3.28, "gap_type": "direct", "valence_top_at": "zone-boundary point k = (0, 1, 0)", "conduction_bottom_at": "zone-boundary point k = (0, 1, 0)", "least_direct_gap_eV": 3.28, "band_gap_with_spin_orbit_eV": 3.27}, "ground_state": {"method": "r²SCAN+rVV10", "program": "dft", "energy_above_hull_meV_per_atom": 3, "band_gap_eV": 2.32, "magnetic_order": "none"}, "notes_on_the_results": {"notes": ["The gap with spin–orbit coupling is HSE06's, less the 0.01 eV that the coupling takes from the gap in r²SCAN on this structure."]}, "run_times": {"this_property": ["HSE06 single point with band energies (10 atoms, 36 k-points, bands at 2 k-points): 19 s on 16 vCPUs (Intel Xeon).", "r²SCAN single point, 2 runs (10 atoms): 9 s (36 k-points) and 10 s (160 k-points) on 4 vCPUs (Intel Xeon).", "r²SCAN single point with band energies, 2 runs (10 atoms, 36 k-points): 7 s (bands at 4 k-points) and 11 s (bands at 63 k-points) on 4 vCPUs (Intel Xeon).", "r²SCAN+SOC single point with band energies (10 atoms, 36 k-points, with a search for the band edges over many further k-points): 7 s on 16 vCPUs (AMD EPYC).", "Together these used 9.4 vCPU-minutes.", "Of these, the runs added for a study of the band edges with spin–orbit coupling (methods run: r²SCAN, r²SCAN+SOC) used 4.3 vCPU-minutes.", "A calculation may also rest on runs that weren't added for it."]}}